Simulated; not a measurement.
{"formula": "Rb3ScNb2O8", "space_group": "P-3m1", "property": "electric field gradients and quadrupole couplings", "method": {"name": "r²SCAN", "program": "dft", "known_error": "In our tests on 74 crystals, 83 quadrupole couplings of various elements lay typically 10% from the measured ones, and within 25% four times in five, though small ones can be far off."}, "notes": ["The gradients are for atoms at rest. Vzz is the tensor's principal value of largest size. A coupling is the size of eQVzz/h, for the isotope's tabulated quadrupole moment Q (Stone, IAEA, INDC(NDS)-0833, 2021). A site's number counts its element's sites in the structure's order.", "The remaining notes are on the crystal's structure and ground state.", "In a wide-gap oxide of Ti, V, Nb, Ta, Mo or W, the gap in r²SCAN is typically 0 to 15% below the measured edge of absorption, by our tests."], "caution": "Some of these results are doubtful; see the notes after them.", "structure": {"cell": {"a": 6.034, "c": 7.834}, "sites": [["Rb", "1a", 0, 0, 0], ["Rb", "2d", "1/3", "2/3", 0.3111], ["Sc", "1b", 0, 0, 0.5], ["Nb", "2d", "1/3", "2/3", 0.742], ["O", "2d", "1/3", "2/3", 0.9703], ["O", "6i", 0.1652, 0.8348, 0.6591]], "relaxed_in": "r²SCAN", "starting_structure": "a calculated one, made by putting other elements into a structure from the Materials Project or the Crystallography Open Database and relaxing it with the learned potential PET-OMat"}, "values": {"sites": {"Rb1": {"Vzz_1e21_V_per_m2": -3.77, "asymmetry": 0.0, "isotope": "87Rb", "quadrupole_coupling_size_MHz": 12.2, "highest_NQR_line_MHz": 6.09}, "Rb2": {"Vzz_1e21_V_per_m2": 0.0}, "Sc": {"Vzz_1e21_V_per_m2": -0.43, "asymmetry": 0.0, "isotope": "45Sc", "quadrupole_coupling_size_MHz": 2.31, "highest_NQR_line_MHz": 0.495}, "Nb": {"Vzz_1e21_V_per_m2": -2.52, "asymmetry": 0.0, "Vzz_axis": "along c (towards a neighbouring O)", "isotope": "93Nb", "quadrupole_coupling_size_MHz": 19.5, "highest_NQR_line_MHz": 3.25}, "O1": {"Vzz_1e21_V_per_m2": -1.13, "asymmetry": 0.0, "isotope": "17O", "quadrupole_coupling_size_MHz": 0.697, "highest_NQR_line_MHz": 0.209}, "O2": {"Vzz_1e21_V_per_m2": -1.34, "asymmetry": 0.88, "isotope": "17O", "quadrupole_coupling_size_MHz": 0.831, "highest_NQR_line_MHz": 0.224}}}, "ground_state": {"method": "r²SCAN", "program": "dft", "energy_above_hull_meV_per_atom": 18, "magnetic_order": "none"}, "notes_on_the_results": {"notes": ["By Löwdin's projections, Nb's d orbitals hold 3.28 electrons, and dxy + dx²−y² − (dxz + dyz)/2 − dz² is −0.13, with z along the axis of Vzz. These counts move charge from anions to cations, so they compare only between sites with like neighbours, and to about 0.03 electron. A positive imbalance makes Vzz more positive, but uneven p orbitals, which aren't counted, often outweigh it.", "At Rb2, Vzz is under 0.005 in size, and is counted as zero.", "Where the asymmetry is near 1, Vzz's sign and axis say little."]}, "run_times": {"this_property": ["r²SCAN single point with electric field gradients (14 atoms, 144 k-points): 17 s on 4 vCPUs (Intel Xeon).", "r²SCAN single point (14 atoms, 144 k-points): 27 s on 4 vCPUs (Intel Xeon).", "Together these used 2.9 vCPU-minutes."]}}